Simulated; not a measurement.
{"formula": "LaPO", "space_group": "Cmcm", "property": "Bader charges", "method": {"name": "r²SCAN, with Bader's analysis of the density", "program": "our DFT code", "known_error": "In our tests on over 100 crystals, our DFT code's and VASP's mean charges of an element differed by 0.01 e in the median, and by about 0.3 e at most, in perchlorates, where our DFT code's match a calculation with all the electrons."}, "notes": ["A Bader charge is not an oxidation state: in a salt it's usually smaller, and in an alloy it also counts how the atoms share the space.", "Our own script averages the atoms' charges, and gives any maximum of the density on a bond between two like atoms of a non-metal or metalloid to those atoms.", "Electrons between the atoms, as in an electride, count as an atom's unless the density has a maximum there."], "structure": {"cell": {"a": 4.144, "b": 13.804, "c": 3.988}, "sites": [["La", "4c", 0, 0.1609, 0.25], ["P", "4c", 0, 0.4612, 0.25], ["O", "4c", 0, 0.7452, 0.25]], "relaxed_in": "r²SCAN", "starting_structure": "a calculated one from the Alexandria database"}, "values": {"mean_charges_e": {"La": 2.01, "P": -0.67, "O": -1.34}, "mean_basin_volumes_Å3": {"La": 19.3, "P": 24.6, "O": 13.1}}, "ground_state": {"method": "r²SCAN", "program": "our DFT code", "energy_above_hull_meV_per_atom": 17, "magnetic_order": "none"}, "run_times": {"this_property": ["Our DFT code, r²SCAN single point with Bader charges (6 atoms, 792 k-points): 18 s on 4 vCPUs (AMD EPYC)."]}}